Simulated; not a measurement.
{"formula": "LiTlPuBr6", "space_group": "P-31c", "property": "effective masses", "method": {"name": "r²SCAN+rVV10 without spin–orbit coupling or phonons, as the bare bands' conductivity masses, averaged over each edge's carriers at 300 K", "program": "The DFT code and BoltzTraP2 26.3.1", "known_error": "We have no test on magnets or on bands as narrow as its electrons', whose masses depend strongly on the functional, and whose real carriers often hop as small polarons."}, "notes": ["A carrier's mass is the harmonic mean over directions.", "The distance to the next band is the least at one k-point, among the states within 0.1 eV of the edge.", "A density-of-states mass is that of one band with both spins which would hold as many carriers.", "The moments are held in their order, which a real crystal may have lost at 300 K. Another order, even of nearly the same energy, can halve or double a heavy mass.", "Values are capped at 50 mₑ. A heavier mass is only rough, and the interpolation's noise can make it far too light.", "In reality an actinide's 5f bands are much changed by spin–orbit coupling and by correlation, which are left out, so the figures for any edge that is made of them are only a rough guide.", "Coordinates of k are in the reciprocal axes of the conventional cell.", "The remaining notes are on the crystal's structure and ground state.", "A partly filled 5f shell has several states in r²SCAN, and a calculation can end in one that is up to 0.1 eV per atom above the lowest, with another gap and another ranking of the magnetic orders.", "r²SCAN puts the filled 5f levels of plutonium too high and the empty ones too low, so the real gap may be much wider than r²SCAN's, as it was by 1.5 to 2 eV in our tests of three dioxides.", "r²SCAN+rVV10 can choose the wrong magnetic order, or give one to a crystal that really has none."], "caution": "Some of these results are doubtful; see the notes after them.", "structure": {"cell": {"a": 7.016, "c": 14.225}, "sites": [["Li", "2c", "1/3", "2/3", 0.25], ["Tl", "2b", 0, 0, 0], ["Pu", "2d", "2/3", "1/3", 0.25], ["Br", "12i", -0.0016, 0.3688, 0.6357]], "relaxed_in": "r²SCAN+rVV10", "starting_structure": "a calculated one from the Alexandria database"}, "values": {"electron_mass_mₑ": "over 50", "electron_masses_by_direction_mₑ": {"in the ab plane": "over 50", "along c": 34}, "electron_density_of_states_mass_mₑ": 15, "effective_density_of_conduction_states_at_300_K_per_cm3": 1.5e+21, "conduction_bottom_at": "near k = (0.33, 0, 0)", "distance_to_the_next_conduction_band_of_its_spin_eV": 0.0, "distance_to_the_conduction_bottom_of_the_other_spin_eV": 1.17, "hole_mass_mₑ": 1.0, "hole_masses_by_direction_mₑ": {"in the ab plane": 1.1, "along c": 0.84}, "hole_density_of_states_mass_mₑ": 0.62, "effective_density_of_valence_states_at_300_K_per_cm3": 1.2e+19, "valence_top_at": "Γ", "distance_to_the_next_valence_band_of_its_spin_eV": 0.3, "distance_to_the_valence_top_of_the_other_spin_eV": 0.15}, "ground_state": {"method": "r²SCAN+rVV10", "program": "dft", "energy_above_hull_meV_per_atom": 34, "magnetic_order": "ferromagnetic", "kind_of_order_is_decided_in_this_method": false}, "notes_on_the_results": {"notes": ["Electrons, whose edge lies at a point near k = (0.33, 0, 0): 110 mₑ in the ab plane and 34.2 along c, with a harmonic mean of 63. Their density-of-states mass, that of one band with both spins which would hold as many carriers as all their valleys do, is 15.4 mₑ. At the edge's own wavevector, the next band of its spin lies 0.04 eV higher. Among the states within 0.1 eV of the edge, that vertical distance falls to zero. The other spin's edge lies about 1.17 eV higher.", "HSE06 puts the conduction bottom near k = (0.34, 0.31, 0.39), so the electrons' masses may differ from these.", "HSE06 puts the valence top in the other spin, so the holes' masses may differ from these.", "The gap of these bands, 0.44 eV, is well under HSE06's, 1.36, so their edges may be other states than the real ones, or have other shapes.", "The remaining notes are on the crystal's structure and ground state.", "The ground state's moments on plutonium are the spins alone, without the orbital moments that spin–orbit coupling brings. The real moments on plutonium, and their order, may be quite different, or they may vanish.", "The magnetic order is undecided, since the lowest states are too close to rank with confidence. The spins lie 7.0 Å or more apart and hardly couple, so they would be paramagnetic at all but the lowest temperatures.", "The gap depends on the order: in r²SCAN+rVV10 and on the same k-points, another state, with opposed spins and no net moment, has a gap that is 0.06 eV wider."]}, "run_times": {"this_property": ["r²SCAN+rVV10 single point with band energies, 6 runs (18 atoms, 96 k-points, spin-polarised): from 30 s (bands at 17 k-points) to 3.9 min (bands at 320 k-points) on 16 vCPUs, summing to 8.6 min.", "BoltzTraP2, band interpolation and Boltzmann transport (18 atoms, 10 bands, 155 irreducible k-points): 8 s on 4 vCPUs (Intel Xeon).", "Together these used 2.3 vCPU-hours."]}}